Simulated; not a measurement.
{"formula": "C34H28CoN4O10", "space_group": "P-1", "property": "band gap", "method": {"name": "HSE06, without phonons or spin–orbit coupling", "program": "dft", "known_error": "In our tests on 44 magnetic insulators of 3d metals, HSE06 missed the measured gap, mostly an edge of absorption, by 0.7 eV on average, and was usually too wide."}, "notes": ["HSE06 can hold up moments and open a false gap in a compound that is really a metal, as many with one d electron or a mixed valence are.", "Coordinates of k are in the reciprocal axes of the conventional cell.", "The remaining notes are on the crystal's structure and ground state.", "r²SCAN+rVV10 can choose the wrong magnetic order, or give one to a crystal that really has none."], "caution": "The crystal's structure or ground state is in some doubt; see the notes after the results.", "structure": {"cell": {"a": 8.815, "b": 9.651, "c": 9.927, "alpha": 93.26, "beta": 115.22, "gamma": 106.4}, "sites": [["N", "2i", 0.0229, 0.152, 0.172], ["N", "2i", 0.3712, 0.8988, 0.6505], ["H", "2i", 0.0105, 0.3159, 0.0474], ["H", "2i", 0.0187, 0.4956, 0.2399], ["H", "2i", 0.0357, 0.0024, 0.3126], ["H", "2i", 0.0521, 0.4031, 0.6187], ["H", "2i", 0.0597, 0.1729, 0.5244], ["H", "2i", 0.135, 0.8553, 0.1849], ["H", "2i", 0.2811, 0.908, 0.1268], ["H", "2i", 0.2381, 0.5435, 0.001], ["H", "2i", 0.2921, 0.958, 0.441], ["H", "2i", 0.3549, 0.7571, 0.3288], ["H", "2i", 0.3535, -0.0045, 0.6955], ["H", "2i", 0.4749, 0.5658, 0.3578], ["H", "2i", 0.4554, 0.8338, 0.8568], ["H", "2i", 0.4759, 0.3738, 0.2362], ["Co", "1a", 0, 0, 0], ["C", "2i", 0.0203, 0.2882, 0.1545], ["C", "2i", 0.0242, 0.3879, 0.2619], ["C", "2i", 0.0238, 0.4396, 0.5116], ["C", "2i", 0.0329, 0.3469, 0.3975], ["C", "2i", 0.0366, 0.1139, 0.3033], ["C", "2i", 0.0455, 0.2076, 0.4189], ["C", "2i", 0.1663, 0.2612, 0.8932], ["C", "2i", 0.3417, 0.8802, 0.5058], ["C", "2i", 0.3367, 0.3848, 0.9371], ["C", "2i", 0.3529, 0.5244, -0.0005], ["C", "2i", 0.3778, 0.7689, 0.4457], ["C", "2i", 0.4441, 0.6726, 0.536], ["C", "2i", 0.4346, 0.8093, 0.7412], ["C", "2i", 0.4808, 0.5566, 0.4685], ["C", "2i", 0.4709, 0.6947, 0.6867], ["C", "2i", 0.4755, 0.2127, 0.8654], ["C", "2i", 0.485, 0.3596, 0.9361], ["O", "2i", 0.0212, 0.2753, 0.8032], ["O", "2i", 0.183, 0.1557, 0.9609], ["O", "2i", 0.2082, 0.9429, 0.1645], ["O", "2i", 0.3378, 0.1425, 0.7424], ["O", "2i", 0.3916, 0.8266, 0.0671]], "relaxed_in": "r²SCAN+rVV10", "starting_structure": "a measured one from the Crystallography Open Database"}, "values": {"band_gap_eV": 2.23, "gap_type": "direct", "valence_top_at": "zone-boundary point k = (0, 0, 0.5)", "conduction_bottom_at": "zone-boundary point k = (0, 0, 0.5)", "least_direct_gap_eV": 2.23}, "ground_state": {"method": "r²SCAN+rVV10", "program": "dft", "energy_above_hull_meV_per_atom": 194, "band_gap_eV": 0.58, "magnetic_order": "ferromagnetic", "kind_of_order_is_decided_in_this_method": false}, "notes_on_the_results": {"notes": ["Both edges belong to the minority spin.", "The valence bands are as high at the zone-boundary point k = (0, 0.5, 0), to within 0.01 eV.", "The conduction bands are as low at the zone-boundary point k = (0.5, 0, −0.5), to within 0.01 eV.", "The remaining notes are on the crystal's structure and ground state.", "Its volume ends 5% smaller than in the measured structure from which it began. The calculation leaves out thermal and zero-point expansion.", "The magnetic order is undecided, since the lowest states are too close to rank with confidence. The spins lie 8.8 Å or more apart and hardly couple, so they would be paramagnetic at all but the lowest temperatures."]}, "run_times": {"this_property": ["HSE06 single point with band energies (77 atoms, 12 k-points, bands at 7 k-points, spin-polarised): 1.9 min on 32 vCPUs (AMD EPYC)."]}}